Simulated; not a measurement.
{"formula": "Sr2PN3", "space_group": "Cmce", "property": "phonon spectrum", "method": {"name": "harmonic phonons by finite displacements in r²SCAN", "program": "The DFT code for the forces and phonopy 4.13 for the interpolation, with our own scripts for the force constants and sums", "known_error": "In our tests of r²SCAN on insulators without moments, the highest optical frequency at Γ, without any longitudinal shift, was typically 1.3% from the measured one (91 crystals) and the entropy at 298 K 1.2% (62), with nine in ten within about 6 and 4%, but one soft polar mode was 30% too low."}, "notes": ["The force constants are from frozen waves at 6 distinct wavevectors, on a superlattice that is at least 10 Å across.", "The LO–TO splitting is from Born charges and ε∞ found by perturbation theory with r²SCAN.", "The optical frequencies at Γ are without the shift of the longitudinal modes.", "The sums over the modes are given whether or not the crystal survives to each temperature, and leave out anharmonicity and thermal expansion.", "An instability between the calculated wavevectors could be missed, as could a weak one to a uniform strain.", "The Debye temperature is that of a Debye spectrum with the same mean frequency, and can lie far from the usual one, which rests on the sound waves.", "The dispersion's lines are in the reciprocal axes of the conventional cell, and run from Γ up to the wave that doubles the primitive cell. A point with * is interpolated, which is least sure for the lowest branches, and can make a real mode imaginary. At ζ = 0 the longitudinal modes have their shift for that direction.", "Wavevectors q are in the reciprocal axes of the conventional cell. After ≡ comes the shortest equivalent one.", "The remaining notes are on the crystal's structure and ground state.", "The gap in r²SCAN is typically 20 to 30% too narrow, by our tests."], "values": {"has_imaginary_modes": false, "highest_frequency_cm-1": 1015, "optical_frequencies_at_gamma_cm-1": [71, 89, 89, 93, 94, 110, 115, 126, 130, 137, 145, 147, 148, 152, 159, 161, 165, 170, 175, 176, 179, 183, 206, 212, 217, 221, 227, 251, 265, 266, 279, 282, 318, 318, 330, 343, 363, 366, 370, 411, 428, 429, 450, 476, 476, 482, 491, 501, 516, 540, 570, 577, 595, 597, 607, 644, 645, 781, 781, 813, 861, 888, 890, 904, 916, 916, 945, 979, 1002], "highest_longitudinal_frequency_at_gamma_cm-1": 1015, "frequencies_at_zone_boundary_cm-1": {"q = (0, 0, 1/2)": [43, 43, 54, 54, 86, 86, 101, 101, 110, 110, 120, 120, 138, 138, 144, 144, 152, 152, 163, 163, 168, 168, 183, 183, 201, 201, 216, 216, 222, 222, 271, 271, 285, 285, 305, 305, 326, 326, 357, 357, 365, 365, 419, 419, 440, 440, 476, 476, 487, 487, 509, 509, 573, 573, 596, 596, 602, 602, 645, 645, 781, 781, 860, 860, 889, 889, 916, 916, 943, 943, 1005, 1005], "q = (1, 0, 0) ≡ (0, 1, 0)": [70, 84, 87, 89, 97, 103, 104, 109, 111, 120, 130, 132, 135, 137, 143, 145, 145, 146, 165, 179, 180, 181, 181, 193, 199, 216, 221, 224, 224, 232, 247, 251, 266, 283, 291, 304, 317, 317, 343, 359, 359, 372, 403, 416, 427, 456, 467, 469, 482, 492, 495, 500, 545, 575, 586, 590, 602, 604, 645, 647, 781, 781, 814, 818, 914, 915, 928, 933, 948, 979, 986, 988], "q = (1, 0, 1/2) ≡ (0, 1, 1/2)": [80, 80, 95, 95, 105, 105, 109, 109, 116, 116, 126, 126, 128, 128, 146, 146, 152, 152, 169, 169, 174, 174, 180, 180, 211, 211, 220, 220, 228, 228, 256, 256, 273, 273, 297, 297, 318, 318, 355, 355, 363, 363, 406, 406, 444, 444, 468, 468, 487, 487, 497, 497, 567, 567, 585, 585, 603, 603, 646, 646, 781, 781, 816, 816, 915, 915, 928, 928, 971, 971, 984, 984], "q = (1/2, 1/2, 0)": [89, 89, 94, 94, 111, 111, 113, 113, 119, 119, 127, 127, 139, 139, 147, 147, 164, 164, 165, 165, 177, 177, 190, 190, 219, 219, 226, 226, 248, 248, 265, 265, 313, 313, 326, 326, 359, 359, 365, 365, 386, 386, 403, 403, 434, 434, 436, 436, 520, 520, 551, 551, 553, 553, 561, 561, 622, 622, 634, 634, 825, 825, 832, 832, 905, 905, 922, 922, 956, 956, 962, 962], "q = (1/2, 1/2, 1/2)": [90, 90, 94, 94, 109, 109, 113, 113, 124, 124, 127, 127, 136, 136, 146, 146, 163, 163, 166, 166, 179, 179, 189, 189, 221, 221, 223, 223, 254, 254, 257, 257, 318, 318, 321, 321, 363, 363, 364, 364, 390, 390, 395, 395, 435, 435, 436, 436, 532, 532, 539, 539, 556, 556, 556, 556, 629, 629, 629, 629, 824, 824, 832, 832, 905, 905, 921, 921, 959, 959, 959, 959]}, "dispersion_cm-1": {"(ζ, 0, 0)": {"ζ = 0": [0, 0, 0, 71, 89, 89, 93, 94, 110, 115, 126, 130, 137, 145, 148, 152, 152, 159, 161, 165, 170, 175, 176, 179, 183, 206, 217, 221, 227, 251, 258, 265, 266, 279, 283, 318, 318, 330, 343, 363, 366, 370, 411, 428, 429, 450, 476, 476, 491, 501, 516, 540, 570, 577, 595, 596, 597, 607, 644, 645, 781, 813, 861, 888, 890, 896, 904, 916, 916, 945, 979, 1002], "ζ = 1/2*": [75, 85, 97, 98, 101, 108, 116, 118, 124, 124, 129, 130, 137, 138, 149, 152, 158, 159, 172, 177, 179, 181, 183, 186, 214, 223, 227, 227, 246, 250, 263, 266, 309, 315, 321, 328, 358, 362, 363, 366, 383, 389, 398, 407, 427, 433, 438, 440, 520, 520, 546, 547, 550, 557, 558, 572, 608, 625, 639, 642, 814, 821, 838, 846, 905, 908, 912, 925, 952, 953, 961, 967], "ζ = 1": [70, 84, 87, 89, 97, 103, 104, 109, 111, 120, 130, 132, 135, 137, 143, 145, 145, 146, 165, 179, 180, 181, 181, 193, 199, 216, 221, 224, 224, 232, 247, 251, 266, 283, 291, 304, 317, 317, 343, 359, 359, 372, 403, 416, 427, 456, 467, 469, 482, 492, 495, 500, 545, 575, 586, 590, 602, 604, 645, 647, 781, 781, 814, 818, 914, 915, 928, 933, 948, 979, 986, 988]}, "(0, ζ, 0)": {"ζ = 0": [0, 0, 0, 71, 89, 89, 93, 94, 110, 115, 130, 134, 137, 145, 147, 152, 156, 159, 161, 165, 170, 175, 176, 181, 206, 212, 217, 221, 227, 240, 251, 265, 266, 279, 283, 318, 330, 343, 345, 363, 366, 370, 411, 429, 430, 450, 476, 476, 482, 491, 501, 516, 540, 576, 577, 595, 597, 617, 644, 645, 781, 781, 813, 861, 888, 904, 916, 916, 918, 979, 1002, 1015], "ζ = 1/2*": [43, 45, 87, 88, 90, 97, 98, 103, 111, 118, 125, 134, 139, 141, 145, 146, 147, 153, 157, 160, 175, 177, 179, 186, 208, 214, 220, 223, 230, 231, 250, 256, 266, 281, 288, 311, 325, 333, 343, 361, 363, 371, 410, 418, 428, 453, 472, 473, 482, 491, 498, 509, 542, 576, 585, 593, 595, 613, 644, 646, 780, 782, 815, 833, 907, 908, 915, 926, 937, 979, 994, 1004], "ζ = 1": [70, 84, 87, 89, 97, 103, 104, 109, 111, 120, 130, 132, 135, 137, 143, 145, 145, 146, 165, 179, 180, 181, 181, 193, 199, 216, 221, 224, 224, 232, 247, 251, 266, 283, 291, 304, 317, 317, 343, 359, 359, 372, 403, 416, 427, 456, 467, 469, 482, 492, 495, 500, 545, 575, 586, 590, 602, 604, 645, 647, 781, 781, 814, 818, 914, 915, 928, 933, 948, 979, 986, 988]}, "(0, 0, ζ)": {"ζ = 0": [0, 0, 0, 73, 89, 89, 93, 94, 110, 115, 126, 130, 144, 145, 147, 148, 152, 159, 161, 165, 170, 175, 176, 179, 183, 206, 212, 217, 221, 227, 265, 266, 279, 282, 316, 318, 318, 330, 343, 363, 366, 370, 411, 428, 429, 450, 476, 476, 482, 491, 501, 517, 570, 577, 595, 595, 597, 607, 644, 645, 781, 781, 858, 861, 888, 890, 916, 916, 941, 945, 1002, 1007], "ζ = 1/4*": [21, 29, 47, 63, 75, 92, 92, 103, 114, 114, 125, 132, 132, 144, 144, 145, 153, 157, 160, 162, 165, 173, 179, 181, 194, 205, 214, 218, 220, 226, 267, 272, 276, 285, 311, 311, 323, 329, 348, 364, 364, 368, 413, 425, 433, 448, 476, 476, 483, 490, 504, 514, 571, 576, 595, 597, 598, 605, 644, 645, 781, 781, 859, 861, 889, 890, 916, 916, 941, 944, 1002, 1007], "ζ = 1/2": [43, 43, 54, 54, 86, 86, 101, 101, 110, 110, 120, 120, 138, 138, 144, 144, 152, 152, 163, 163, 168, 168, 183, 183, 201, 201, 216, 216, 222, 222, 271, 271, 285, 285, 305, 305, 326, 326, 357, 357, 365, 365, 419, 419, 440, 440, 476, 476, 487, 487, 509, 509, 573, 573, 596, 596, 602, 602, 645, 645, 781, 781, 860, 860, 889, 889, 916, 916, 943, 943, 1005, 1005]}}, "density_of_states": {"bin_width_cm-1": 100, "percent_of_modes": [7, 27, 13, 12, 9, 11, 5, 1, 5, 11, 0]}, "mean_frequency_cm-1": 398, "mean_frequency_by_element_cm-1": {"Sr": 145, "P": 529, "N": 523}, "debye_temperature_of_the_mean_frequency_K": 763, "widest_gap_cm-1": 122, "branch_groups": [{"branches": 60, "range_cm-1": [0, 658], "kinetic_energy_percent": {"N": 45, "Sr": 40, "P": 15}}, {"branches": 12, "range_cm-1": [780, 1015], "kinetic_energy_percent": {"N": 76, "P": 24}}], "zero_point_energy_meV_per_atom": 74.0, "vibrational_free_energy_meV_per_atom": {"50 K": 74, "100 K": 72, "200 K": 63, "298 K": 46, "600 K": -39, "1000 K": -207}, "vibrational_entropy_J_per_K_mol_atoms": {"50 K": 1.3, "100 K": 5.2, "200 K": 13.0, "298 K": 19.5, "600 K": 33.9, "1000 K": 45.9}, "isochoric_heat_capacity_J_per_K_mol_atoms": {"50 K": 3.2, "100 K": 8.3, "200 K": 14.5, "298 K": 18.1, "600 K": 22.5, "1000 K": 24.0}, "isochoric_specific_heat_at_298_K_J_per_g_K": 0.438, "mean_on_site_force_constant_N_per_m": {"Sr": 126, "P": 630, "N": 278}, "rms_displacement_along_one_axis_at_298_K_Å": {"Sr": 0.077, "P": 0.058, "N": 0.077}, "rms_displacement_along_one_axis_at_0_K_Å": {"Sr": 0.039, "P": 0.038, "N": 0.055}, "rms_displacement_by_axis_at_298_K_Å": {"Sr": {"a": 0.075, "b": 0.081, "c": 0.075}, "P": {"a": 0.056, "b": 0.061, "c": 0.057}, "N": {"a": 0.076, "b": 0.08, "c": 0.074}}}, "structure": {"cell": {"a": 5.357, "b": 10.848, "c": 11.929}, "sites": [["Sr", "8f", 0, 0.0568, 0.1425], ["Sr", "8f", 0, 0.1395, 0.5755], ["P", "8f", 0, 0.2424, 0.3317], ["N", "8e", 0.25, 0.2801, 0.25], ["N", "8f", 0, 0.0947, 0.3591], ["N", "8f", 0, 0.165, 0.9387]], "relaxed_in": "r²SCAN", "starting_structure": "a calculated one from the Alexandria database"}, "ground_state": {"method": "r²SCAN", "program": "dft", "energy_above_hull_meV_per_atom": 0, "magnetic_order": "none"}, "notes_on_the_results": {"notes": ["The zone's boundary is listed only where a wave doubles the cell. The softest mode there has 74% of its kinetic energy on Sr, 15% on N and 10% on P, and moves the atoms mostly along b."]}, "run_times": {"this_property": ["r²SCAN single point, 97 runs: from 9 s (24 atoms, 64 k-points) to 36 s (48 atoms, 32 k-points) on 16 vCPUs (AMD EPYC), summing to 40 min.", "r²SCAN DFPT permittivity and Born charges with their ground state (24 atoms, 48 k-points, further k-points of its own for the field's response): 21 s on 16 vCPUs (AMD EPYC).", "phonopy, phonon spectrum and thermal properties from given force constants (24 atoms): 8 s on 4 vCPUs (AMD EPYC).", "phonopy, phonon density of states from given force constants (24 atoms): 3 s on 4 vCPUs (AMD EPYC).", "phonopy, phonon dispersion from given force constants (24 atoms): 2 s on 4 vCPUs (AMD EPYC).", "Together these used 11 vCPU-hours."]}}